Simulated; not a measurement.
{"title": "The residual resistivity of W (bcc) with I on sites of W, 3.0 for each 100 of all its sites", "composition, at.%": {"W": 97.0, "I": 3.0}, "the perfect crystal": "W (bcc), Im-3m (229)", "series": ["The residual resistivity of W (bcc) with I on sites of W", "The residual resistivity of W (bcc) with defects, about 3 for each 100 of all the crystal's sites", "The residual resistivity of metals with I on sites of the host, about 3 for each 100 of all the crystal's sites"], "method": "The Kubo–Greenwood formula, summed by our own script on the levels and velocities of plane-wave PAW DFT in VASP 6.6.1, in r²SCAN, PBEsol and LDA, all on structures that PBEsol relaxed at 400 eV on 2×2×2 k-points. Each method has one self-consistent run on each cell, on 8 other inequivalent k-points, at 400 eV, with a Gaussian smearing of 0.1 eV and the PBE PAW datasets I and W. The runs have no spin, and no moments were tried. A periodic cell conducts perfectly by itself, so each one's conductivity, as a mean over directions, was summed with an added scattering rate η of 0.1 to 0.5 eV (a Lorentzian's half width), and fitted to 1/(ρ + aη) + cη. The result is the cells' mean ρ, and the extrapolation is our own. The atoms are at rest, so it leaves out phonons, as well as grain boundaries, surfaces, spin–orbit coupling and localisation beyond the cell.", "structures found by": "Three supercells of different shapes each had 200 W sites. In each, 6 random W atoms were replaced by I. Each cell was shaken and relaxed on the learned potential PET-MAD, and PBEsol then relaxed its atoms and its cell. The disorder is frozen in, and wasn't annealed. We didn't calculate whether the crystal would hold so much, or would hold it in this form, so a real film may instead have other defects, clusters or a second phase.", "our tests": "We compared about 680 of our results with about 3 defects for each 100 sites, in PBEsol, with the dilute limit by another method and program, which they needn't match exactly. In hosts with ample carriers, about 530 defects with no spin gave a median of 0.99 times that limit, with four fifths between 0.78 and 1.22 times, and all between 0.3 and 2.5. Another 70 weak scatterers, whose limit is under 5 µΩ·cm, gave 0.8 to 2.3 times, and 34 that were run with spin 0.2 to 1.9. In semimetals and other hosts with few carriers, 46 gave 0.1 to 3.3 times. That leaves out the cases that we call unresolved and ten whose guests lay in another place, and no larger amount was compared. The functionals share these errors, so their spread is no bound on them.", "lab check": "This method narrowly passed its lab check on crystals. r²SCAN (or PBEsol, for three with moments) was off by a factor of 1.32 on average, where our limit for passing is 1.35, against the measured residual resistivities of 21 crystals with 2 to 26% of vacancies or solutes. It gave 0.6 to 1.3 times the measured value, but 3.5 times for one nitride whose perfect crystal is unstable. It put in the right order all ten pairs that differ only in amount, and whose measured values differ by over 20%. None had interstitials or exchanged atoms, and none was of NiAl, TiN, Ru, Mo, Rh or Ir.", "doubts": ["Spin–orbit coupling, which these values lack, raised the resistivity of a lone defect of their sort by 60% in our other runs."], "results": {"r²SCAN": {"the residual resistivity, in µΩ·cm": 32.4, "the same from each cell alone, µΩ·cm": [37.0, 28.8, 31.4], "the same from η of 0.2 to 0.6 eV, µΩ·cm": 36.1, "the same for the perfect crystal, which should give zero, µΩ·cm": 0.1, "states at the Fermi level, per eV and atom": 0.43, "the perfect crystal's states there": 0.4}, "PBEsol": {"the residual resistivity, in µΩ·cm": 31.9, "the same from each cell alone, µΩ·cm": [36.1, 29.1, 30.6], "the same from η of 0.2 to 0.6 eV, µΩ·cm": 35.3, "the same for the perfect crystal, which should give zero, µΩ·cm": 0.1, "states at the Fermi level, per eV and atom": 0.46, "the perfect crystal's states there": 0.44}, "LDA": {"the residual resistivity, in µΩ·cm": 31.3, "the same from each cell alone, µΩ·cm": [35.9, 28.2, 29.8], "the same from η of 0.2 to 0.6 eV, µΩ·cm": 34.4, "the same for the perfect crystal, which should give zero, µΩ·cm": 0.1, "states at the Fermi level, per eV and atom": 0.47, "the perfect crystal's states there": 0.45}}, "the methods' range, as % of their mean": 3, "the resistivity over the number of defects for each 100 of all the sites, µΩ·cm": {"r²SCAN": 11, "PBEsol": 11, "LDA": 10}, "each element's rough share of the states at the Fermi level within the atoms' spheres, in r²SCAN, %": {"W": 98, "I": 2}, "the relaxed cells, in PBEsol": {"density, g/cm³": 19.3, "the perfect crystal's density, g/cm³": 19.7, "swelling over the perfect crystal with as many sites, % by volume (unsure by 0.5 points or more)": 1.0, "the largest principal strain of any cell against the perfect crystal, at equal volumes, % (unsure by up to 2 points)": 0.1, "rms move of the atoms from their sites, Å": 0.04, "shortest and typical distance from an atom of the first element to the nearest of the second, Å": {"I–I": [3.02, 5.36], "I–W": [2.63, 2.75], "W–W": [2.63, 2.7]}}, "the first cell": {"vectors, Å": [[-3.147, -6.305, -12.615], [3.152, -12.614, 6.309], [-14.205, -1.577, 4.741]], "atoms, Å": [["I", -7.88, -11.04, -4.73], ["I", -9.47, -15.76, 0.01], ["I", -4.72, -11.04, 1.58], ["I", -12.64, -6.32, 3.17], ["I", -9.56, -3.24, 3.24], ["I", -7.8, -1.5, 1.5], ["W", -9.49, -18.84, -3.13], ["W", -7.89, -17.29, -4.73], ["W", -6.29, -15.77, -6.3], ["W", -6.28, -18.88, -3.12], ["W", -4.72, -17.34, -4.72], ["W", -3.15, -15.77, -6.3], ["W", -1.58, -14.19, -7.88], ["W", -1.57, -17.34, -4.73], ["W", -14.2, -14.19, -4.7], ["W", -12.64, -12.62, -6.29], ["W", -14.21, -17.34, -1.57], ["W", -12.63, -15.76, -3.15], ["W", -11.05, -14.18, -4.74], ["W", -9.48, -12.63, -6.32], ["W", -7.87, -11.03, -7.93], ["W", -6.28, -9.46, -9.46], ["W", -4.72, -7.88, -11.03], ["W", -12.63, -18.92, 0.02], ["W", -11.07, -17.35, -1.59], ["W", -9.48, -15.76, -3.19], ["W", -7.88, -14.24, -4.73], ["W", -6.27, -12.64, -6.32], ["W", -4.72, -11.04, -7.88], ["W", -3.15, -9.46, -9.45], ["W", -7.86, -17.35, -1.58], ["W", -6.29, -15.76, -3.14], ["W", -4.72, -14.19, -4.73], ["W", -3.13, -12.62, -6.3], ["W", -1.57, -11.04, -7.88], ["W", -4.71, -17.34, -1.58], ["W", -3.15, -15.76, -3.15], ["W", -1.58, -14.19, -4.72], ["W", -0.01, -15.77, -3.15], ["W", -15.78, -9.46, -6.28], ["W", -14.24, -7.86, -7.84], ["W", -14.21, -11.03, -4.7], ["W", -12.63, -9.45, -6.24], ["W", -11.01, -7.88, -7.8], ["W", -14.21, -14.19, -1.57], ["W", -12.63, -12.62, -3.13], ["W", -11.1, -11.04, -4.7], ["W", -9.48, -9.44, -6.31], ["W", -7.86, -7.87, -7.87], ["W", -6.29, -6.3, -9.45], ["W", -12.69, -15.77, 0.02], ["W", -11.07, -14.16, -1.6], ["W", -9.49, -12.63, -3.12], ["W", -6.28, -9.43, -6.33], ["W", -4.72, -7.88, -7.88], ["W", -3.15, -6.3, -9.46], ["W", -11.07, -17.37, 1.61], ["W", -7.86, -14.16, -1.59], ["W", -6.29, -12.64, -3.13], ["W", -4.67, -11.03, -4.73], ["W", -3.14, -9.46, -6.31], ["W", -1.58, -7.88, -7.87], ["W", -7.87, -17.36, 1.61], ["W", -6.26, -15.78, 0.0], ["W", -4.71, -14.19, -1.58], ["W", -3.14, -12.62, -3.16], ["W", -1.57, -11.03, -4.73], ["W", -3.14, -15.78, 0.0], ["W", -1.58, -14.19, -1.57], ["W", -0.01, -12.61, -3.15], ["W", 0.01, -15.77, 0.0], ["W", -14.21, -7.89, -4.7], ["W", -12.63, -6.36, -6.28], ["W", -14.2, -11.04, -1.56], ["W", -12.64, -9.46, -3.14], ["W", -11.03, -7.89, -4.7], ["W", -9.47, -6.3, -6.3], ["W", -12.63, -12.61, 0.01], ["W", -11.06, -11.02, -1.57], ["W", -9.49, -9.43, -3.12], ["W", -7.88, -7.83, -4.72], ["W", -6.3, -6.3, -6.3], ["W", -4.72, -4.73, -7.88], ["W", -12.64, -15.77, 3.18], ["W", -11.08, -14.17, 1.61], ["W", -9.49, -12.56, 0.01], ["W", -7.88, -11.03, -1.52], ["W", -6.28, -9.43, -3.14], ["W", -4.72, -7.88, -4.74], ["W", -3.15, -6.31, -6.3], ["W", -9.48, -15.76, 3.21], ["W", -7.87, -14.17, 1.61], ["W", -6.33, -12.64, 0.0], ["W", -4.72, -11.04, -1.63], ["W", -3.13, -9.45, -3.16], ["W", -1.57, -7.88, -4.72], ["W", -6.32, -15.78, 3.15], ["W", -4.72, -14.24, 1.58], ["W", -3.13, -12.64, -0.02], ["W", -1.57, -11.04, -1.58], ["W", 0.0, -9.47, -3.16], ["W", -1.57, -14.19, 1.57], ["W", 0.01, -12.62, -0.01], ["W", 1.57, -14.19, 1.58], ["W", -15.78, -6.3, -3.15], ["W", -14.2, -7.89, -1.58], ["W", -12.63, -6.31, -3.14], ["W", -12.63, -9.46, 0.01], ["W", -11.04, -7.88, -1.58], ["W", -9.47, -6.29, -3.15], ["W", -7.87, -4.73, -4.73], ["W", -12.63, -12.62, 3.16], ["W", -11.05, -11.04, 1.59], ["W", -9.49, -9.45, 0.01], ["W", -7.88, -7.89, -1.57], ["W", -6.31, -6.3, -3.14], ["W", -4.72, -4.73, -4.73], ["W", -11.06, -14.19, 4.75], ["W", -9.49, -12.62, 3.18], ["W", -7.95, -11.03, 1.59], ["W", -6.34, -9.43, -0.01], ["W", -4.73, -7.89, -1.59], ["W", -3.17, -6.31, -3.16], ["W", -1.58, -4.73, -4.74], ["W", -9.5, -15.77, 6.31], ["W", -7.9, -14.18, 4.73], ["W", -6.35, -12.63, 3.16], ["W", -3.13, -9.43, -0.03], ["W", -1.58, -7.89, -1.57], ["W", -4.74, -14.19, 4.67], ["W", -3.13, -12.64, 3.17], ["W", -1.52, -11.03, 1.58], ["W", 0.01, -9.47, 0.0], ["W", -1.58, -14.19, 4.72], ["W", 0.01, -12.62, 3.16], ["W", 1.58, -11.04, 1.58], ["W", -14.21, -4.73, -1.57], ["W", -14.23, -7.91, 1.56], ["W", -12.63, -6.3, -0.04], ["W", -11.04, -4.73, -1.57], ["W", -12.64, -9.52, 3.17], ["W", -11.03, -7.91, 1.55], ["W", -9.47, -6.32, -0.01], ["W", -7.89, -4.74, -1.59], ["W", -6.3, -3.17, -3.16], ["W", -11.05, -11.05, 4.74], ["W", -9.49, -9.46, 3.16], ["W", -7.87, -7.9, 1.58], ["W", -6.31, -6.3, 0.0], ["W", -4.73, -4.73, -1.58], ["W", -3.16, -3.15, -3.16], ["W", -11.08, -14.17, 7.88], ["W", -9.49, -12.61, 6.32], ["W", -7.9, -11.03, 4.74], ["W", -6.33, -9.45, 3.19], ["W", -4.72, -7.83, 1.57], ["W", -3.16, -6.3, 0.0], ["W", -1.64, -4.74, -1.58], ["W", -7.97, -14.16, 7.87], ["W", -6.35, -12.58, 6.29], ["W", -4.73, -11.03, 4.79], ["W", -3.13, -9.44, 3.19], ["W", -1.57, -7.88, 1.58], ["W", -0.03, -6.33, 0.03], ["W", -3.12, -12.58, 6.3], ["W", -1.57, -11.03, 4.73], ["W", 0.01, -9.46, 3.16], ["W", 0.01, -12.61, 6.3], ["W", 1.57, -11.03, 4.73], ["W", -14.24, -4.71, 1.56], ["W", -11.06, -4.75, 1.54], ["W", -9.49, -3.18, -0.07], ["W", -12.63, -9.46, 6.32], ["W", -11.03, -7.91, 4.77], ["W", -9.4, -6.37, 3.15], ["W", -7.86, -4.8, 1.56], ["W", -6.27, -3.18, -0.04], ["W", -11.05, -11.03, 7.89], ["W", -9.48, -9.46, 6.32], ["W", -7.87, -7.9, 4.75], ["W", -6.3, -6.32, 3.15], ["W", -4.71, -4.74, 1.57], ["W", -3.15, -3.15, 0.0], ["W", -1.58, -1.57, -1.58], ["W", -9.49, -12.6, 9.48], ["W", -7.91, -11.02, 7.88], ["W", -6.33, -9.45, 6.32], ["W", -4.73, -7.87, 4.73], ["W", -3.14, -6.3, 3.15], ["W", -1.57, -4.73, 1.58], ["W", -0.03, -3.13, 0.03], ["W", -1.58, -7.89, 4.73], ["W", -0.01, -6.31, 3.17], ["W", -12.7, -3.08, 3.16], ["W", -12.64, -6.31, 6.39], ["W", -11.06, -4.74, 4.8], ["W", -7.86, -4.77, 4.78], ["W", -6.23, -3.17, 3.16], ["W", -4.66, -1.58, 1.58], ["W", -0.02, -18.9, -6.3]]}, "run_times": ["relaxations with the learned potential PET-MAD, and not DFT, 4 runs (200 atoms): 24 to 34 s each on 4 vCPUs (AMD EPYC).", "PBEsol relaxation, in VASP, 4 runs (200 atoms): 775 to 2,088 s each on 32 vCPUs (AMD EPYC, Intel Xeon).", "r²SCAN single point with optical matrix elements, in VASP, 6 runs (200 atoms): 2,029 to 5,598 s each on 32 vCPUs (AMD EPYC).", "PBEsol single point with optical matrix elements, in VASP, 6 runs (200 atoms): 1,462 to 4,100 s each on 32 vCPUs (AMD EPYC, Intel Xeon).", "LDA single point with optical matrix elements, in VASP, 6 runs (200 atoms): 1,051 to 5,943 s each on 32 vCPUs (AMD EPYC, Intel Xeon)."]}